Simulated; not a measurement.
{"formula": "Hg2BeTe3", "space_group": "Cmc2_1", "property": "orbital make-up of the electronic states", "method": {"name": "r²SCAN+rVV10, with Löwdin's projections of the states", "program": "our DFT code", "known_error": "In our tests on 61 crystals, our DFT code and VASP agreed within 0.05 eV on a centre and 1 point on a share nine times in ten, but another choice of orbitals often changes a share by 10 to 60% of itself, and typically moves a centre by 0.1 eV, or by 0.3 for an early metal's d and 0.7 for a metal's p."}, "notes": ["Our DFT code projects the states on free atoms' orbitals, made orthogonal by Löwdin's method, and our own script averages over energy, so counts and shares are approximate.", "A shell's centre is the mean energy of the middle 80% of its filled states, over all its element's atoms, and its marks are the means around their 10% and 90% points. Its count includes its share of the bonds, so a formally empty shell has one too.", "Energies are from the valence-band top, and states are counted down to −17 eV. A shell may have gaps between its marks, so its centre is a mean and needn't be a level. Weight in a distant band can pull a mark far out, and the centre too.", "The shares of the highest filled and the lowest empty state are means over any states that are degenerate with them. Those within 0.3 eV can differ, since a flatter band nearby can outweigh that state.", "These states are calculated without spin–orbit coupling, which would split Hg 5d and Te 5p.", "The remaining notes are on the crystal's structure and ground state.", "Without spin–orbit coupling, a narrow gap in r²SCAN+rVV10 of a compound of Sb, Te, Hg or Tl can be too wide as well as too narrow.", "With spin–orbit coupling a gap in r²SCAN+rVV10 is usually too narrow, so it needn't be nearer the real one than the gap without."], "caution": "Some of these results are doubtful; see the notes after them.", "values": {"filled_shells": {"Hg 5d": {"electrons_per_atom": 10.0, "centre_eV": -7.05, "lower_mark_eV": -7.3, "upper_mark_eV": -6.3}, "Te 5s": {"electrons_per_atom": 1.7, "centre_eV": -11.38, "lower_mark_eV": -12.0, "upper_mark_eV": -7.4}, "Te 5p": {"electrons_per_atom": 4.6, "centre_eV": -2.61, "lower_mark_eV": -5.9, "upper_mark_eV": -0.9}}, "shares_within_0.3_eV_of_the_valence_band_top_percent": {"Te 5p": 89, "Hg 5d": 6, "the rest": 5}, "shares_within_0.3_eV_of_the_conduction_band_bottom_percent": {"Te 5p": 21, "Te 5s": 20, "the rest": 58}, "shares_of_the_highest_filled_state_percent": {"Te 5p": 90, "Hg 5d": 6, "the rest": 3}, "shares_of_the_lowest_empty_state_percent": {"Te 5s": 27, "Te 5p": 12, "the rest": 60}}, "structure": {"cell": {"a": 13.107, "b": 7.596, "c": 7.193}, "sites": [["Hg", "8b", 0.159, 0.1715, 0], ["Be", "4a", 0, 0.3453, 0.4938], ["Te", "4a", 0, 0.3691, 0.8376], ["Te", "8b", 0.1504, 0.1854, 0.3912]], "relaxed_in": "r²SCAN+rVV10", "starting_structure": "a calculated one from the Open Quantum Materials Database"}, "ground_state": {"method": "r²SCAN+rVV10", "program": "our DFT code", "energy_above_hull_meV_per_atom": 13, "magnetic_order": "none"}, "notes_on_the_results": {"notes": ["At the conduction-band bottom the band is so light that few k-points lie near it, so the shares within 0.3 eV of it may be off by 10 points.", "The rest of the states lies in shells that aren't named, such as most elements' outer s, or in no orbital, as between the atoms. At the conduction-band bottom it is so large that the named shells are a poor description. Most metals' empty p shells aren't projected on, so their neighbours' counts and shares take in part of that weight."]}, "run_times": {"this_property": ["Our DFT code, r²SCAN+rVV10 single point with density of states (12 atoms, 100 k-points, 648-point k-mesh for the density of states): 47 s on 16 vCPUs (AMD EPYC)."]}}